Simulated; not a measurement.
{"formula": "NaNi(CO3)2", "space_group": "R-3", "property": "band gap", "method": {"name": "HSE06, without phonons or spin–orbit coupling", "program": "dft", "known_error": "In our tests HSE06 and r²SCAN disagreed on which magnets are half-metals, as on Co₂MnSi and Co₂FeSi, and we have no test of one spin's gap against measurement."}, "notes": ["HSE06 exaggerates a metal's splitting of the spins, and can make a half-metal of one that really has no such gap, or no moments.", "The calculation keeps the crystal's symmetry, so it could miss a gap that needs orbitals or charges to order, or atoms to pair.", "The remaining notes are on the crystal's structure and ground state.", "r²SCAN+U can choose the wrong magnetic order, or give one to a crystal that really has none."], "caution": "The crystal's structure or ground state is in some doubt; see the notes after the results.", "structure": {"cell": {"a": 4.698, "c": 16.136}, "sites": [["Na", "3a", 0, 0, 0], ["Ni", "3b", 0, 0, 0.5], ["C", "6c", 0, 0, 0.2379], ["O", "18f", 0.0247, 0.2835, 0.2391]], "relaxed_in": "r²SCAN+U (U = 2.4 eV on Ni)", "starting_structure": "a calculated one from the Alexandria database"}, "values": {"band_gap_eV": 0.0, "gap_of_one_spin_eV": 5.47, "sizes_of_the_largest_moments_within_atomic_spheres_μB": {"Ni": 1.54}}, "ground_state": {"method": "r²SCAN+U", "program": "dft", "energy_above_hull_meV_per_atom": 36, "band_gap_eV": 0.0, "magnetic_order": "ferromagnetic", "kind_of_order_is_decided_in_this_method": false}, "notes_on_the_results": {"notes": ["It is a half-metal in HSE06: the minority spin has a gap of 5.47 eV, with the Fermi level about 1.2 eV above the gap's lower edge.", "In r²SCAN+U it is a half-metal too.", "The remaining notes are on the crystal's structure and ground state.", "The magnetic order is undecided, since the lowest states are too close to rank with confidence.", "The crystal comes out as a metal with its U, which suits insulators: a U favours moments, and an order of charges or orbitals that would open a gap can be missed."]}, "run_times": {"this_property": ["HSE06 single point with band energies, 2 runs (10 atoms, 196 k-points, bands at 9 k-points, spin-polarised): 25 to 27 s each on 16 vCPUs (AMD EPYC).", "PBEsol+U single point, 2 runs (10 atoms, 25 k-points, spin-polarised): 7 to 8 s each on 4 vCPUs (Intel Xeon).", "PBEsol+U search for the lowest filling of the orbitals (10 atoms, 25 k-points, spin-polarised, light settings): 5 s on 4 vCPUs (Intel Xeon).", "Together these used 15 vCPU-minutes."]}}